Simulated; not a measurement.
{"formula": "CaBi2MnO6", "space_group": "R3", "property": "lattice thermal conductivity", "of": {"temperature_K": 600}, "method": {"name": "the phonons' Boltzmann equation with three-phonon, four-phonon and isotope scattering but none by spins, and wave-like tunnelling between branches, on forces from r²SCAN+U", "program": "The DFT code, phono3py 4.13 and FourPhonon 1.3, with our own scripts for the force constants", "known_error": "In our tests near 300 K, some in PBEsol, crystals that were too anharmonic for this method or had imaginary modes came out at 0.3 to 4 times the measured value."}, "notes": ["The crystal is taken as perfectly ordered, and any mixing of its elements on one kind of site, as in a solid solution, would usually lower the conductivity, and greatly if their masses differ widely.", "An element's sites are numbered in the order in which the structure lists them.", "Wavevectors q are in the reciprocal axes of the conventional cell.", "The vibrations are calculated without spin–orbit coupling, which can shift them with such heavy atoms.", "The remaining notes are on the crystal's structure and ground state.", "In our tests on oxides, the gap in r²SCAN with a U missed measured ones by 0.5 eV on average, and was about as often too wide as too narrow.", "With spin–orbit coupling a gap in r²SCAN+U is usually too narrow, so it needn't be nearer the real one than the gap without.", "r²SCAN+U can choose the wrong magnetic order, or give one to a crystal that really has none."], "caution": "Some of these results are doubtful; see the notes after them.", "structure": {"cell": {"a": 5.716, "c": 14.227}, "sites": [["Ca", "3a", 0, 0, 0], ["Bi", "3a", 0, 0, 0.2208], ["Bi", "3a", 0, 0, 0.7238], ["Mn", "3a", 0, 0, 0.5131], ["O", "9b", 0.0482, 0.77, 0.5992], ["O", "9b", 0.0914, 0.3421, 0.1113]], "relaxed_in": "r²SCAN+U (U = 1.7 eV on Mn)", "starting_structure": "a calculated one from the Alexandria database"}, "values": {"conductivity_W_per_m_K": null}, "ground_state": {"method": "r²SCAN+U", "program": "dft", "energy_above_hull_meV_per_atom": 68, "magnetic_order": "antiferromagnetic"}, "notes_on_the_results": {"notes": ["The conductivity isn't settled, since at 600 K the calculated widths of its phonons are on average 13.5% of their frequencies, and we trust this perturbation theory only up to 8%. The fitted force constants give no imaginary phonon.", "The solution itself came to 1.29 W/(m K), as a mean over directions. That and the figures below may be far off, and count as no values. In our tests, crystals that were too anharmonic mostly came out at 0.4 to 0.9 times their measured conductivities, but CuI at 4 times. The force constants were fitted to the forces in 70 randomly displaced supercells, with Born charges found by perturbation theory with PBEsol+U, on the crystal as relaxed in that, with a U of 3.9 eV on Mn.", "By direction, the solution came to 1.34 W/(m K) in the plane of a and b, and 1.18 along c.", "The forces are those of the antiferromagnetic state that was calculated, at 0 K. Its spins then have less symmetry than the crystal, so the fit averages the force constants over their domains, and misses the harmonic forces by 0.7%. Heat that the spins carry is left out, and so is their scattering of phonons. That scattering would lower the lattice's part, above all where the spins are disordered. In our test at 300 K, MnF₂, MnO and MnTe, and NiO and Fe₂O₃ with a U, came out at 0.7 to 1.4 times their measured conductivities, but Cr₂O₃ at 3.4 times.", "The heat capacity is 2.92 MJ/(m³ K). In displacements as large as classical thermal motion's, the cubic forces are 20% of the harmonic ones. The strongest bonds set that figure, which says little of a loosely held atom. Over all the modes, most of which carry little heat, the phonons' widths are on average 13.5% of their frequencies. Four-phonon collisions make 26% of the scattering of those that carry the heat.", "Half of the heat is carried by phonons below 45 cm⁻¹, and nine tenths below 263, in a spectrum that reaches 662. Half is carried by free paths of over 5.3 nm, in modes that hold 0.56% of the heat capacity. Half is carried by phonons that are faster than 2.2 km/s, and half by those that live longer than 2.3 ps. These medians follow whichever modes still carry the heat, so more scattering can raise them.", "By frequency, in steps of 50 cm⁻¹ from zero, the shares of the heat are 58, 22, 3, 4, 3, 3, 1 and 2%, with 5% above 400. By branch, counted from the lowest at each wavevector, the first 6 carry 16, 31, 26, 2, 2 and 4%, and the other 24 together 19%.", "These are the 8 modes with the largest shares of the heat on this mesh of 1,215 wavevectors, each with its number of equivalent wavevectors, its frequency, speed and lifetime, and their joint share: branch 3 at q = (0, 0, 1/5), ×2, 20 cm⁻¹, 4.2 km/s, 25 ps, 5.3%; branch 3 at q = (1/9, 0, 0), ×6, 37 cm⁻¹, 4.7 km/s, 3.6 ps, 4.9%; branch 3 at q = (0, 1/9, 1/5), ×6, 45 cm⁻¹, 4.6 km/s, 4.5 ps, 4.7%; branch 2 at q = (1/9, 0, 1/5), ×6, 23 cm⁻¹, 2.6 km/s, 12 ps, 4.0%; branch 2 at q = (1/9, 0, 0), ×6, 19 cm⁻¹, 2.7 km/s, 7.6 ps, 3.4%; branch 1 at q = (1/9, 0, 0), ×6, 16 cm⁻¹, 2.7 km/s, 5.7 ps, 2.6%; branch 3 at q = (1/9, 0, 1/5), ×6, 39 cm⁻¹, 4.0 km/s, 2.2 ps, 1.8%; branch 1 at q = (1/9, 0, 1/5), ×6, 21 cm⁻¹, 2.7 km/s, 4.7 ps, 1.7%. The modes nearest Γ also stand for the longer waves that the mesh misses, so their shares, and those of the lowest frequencies, depend on the mesh. The four-phonon rates are sampled at random, so the lifetime and share of a mode that is scattered mostly that way can be far off.", "It would be 15% higher without four-phonon scattering, the same with one isotope of each element, and the same by relaxation times, which treat every collision as resisting the flow. Tunnelling between modes gives 60% of it, or 0.78 W/(m K), which is left out of the shares of the heat above. Our own correction for the longest sound waves, which phono3py's mesh samples poorly, gives 5% of the conductivity. In grains of 100 nm, whose walls scatter every phonon, it is 1.23 W/(m K), or 95% as much. That includes 0.78 W/(m K) of tunnelling, which was calculated again with the walls' scattering added to the modes' widths. Of the heat in those grains, tunnelling aside, half is carried below 47 cm⁻¹ and nine tenths below 281, and the lowest three branches carry 70%. With tunnelling, the conductivity within such a grain is 1.30 W/(m K) along a, 1.30 along b and 1.10 along c. Tunnelling isn't calculated again for the mean values without four-phonon scattering and with one isotope of each element, but is held at 0.78 W/(m K).", "By the fitted force constants, the lowest optical mode at Γ is 76 cm⁻¹, moving the atoms mostly perpendicular to c, with 83% of its kinetic energy on Bi (49% on Bi2 and 34% on Bi1) and 10% on O; and the lowest mode of the waves that double the cell, at q = (1/2, 0, 1/2), is 43 cm⁻¹, with 69% of its kinetic energy on Bi (38% on Bi2 and 31% on Bi1) and 24% on O (14% on O1). A mode can be low because its atoms are heavy, so these shares needn't show which atom is held most loosely.", "At 600 K its phonons are strongly damped. Heat then also shifts their frequencies, which is left out, and can change the value by a third or more.", "A separate calculation of its harmonic spectrum, by frozen waves, found no imaginary mode at its own wavevectors."]}, "run_times": {"this_property": ["Drawing of randomly displaced supercells: 2 s on 4 vCPUs (AMD EPYC).", "r²SCAN+U single point, 74 runs (spin-polarised): from 17 s (60 atoms, 6 k-points) to 83 s (100 atoms, 12 k-points) on 16 vCPUs, summing to 53 min.", "PBEsol+U single point (20 atoms, 36 k-points, spin-polarised): 32 s on 4 vCPUs (AMD EPYC).", "PBEsol+U single point (20 atoms, 150 k-points, spin-polarised): 29 s on 16 vCPUs (AMD EPYC).", "PBEsol+U relaxation (20 atoms, 36 k-points, spin-polarised, 6 steps): 21 s on 16 vCPUs (AMD EPYC).", "PBEsol+U single point with band energies, 3 runs (20 atoms, 150 k-points, spin-polarised): from 24 s (bands at 15 k-points) to 60 s (bands at 132 k-points) on 16 vCPUs (AMD EPYC), summing to 1.9 min.", "PBEsol+U DFPT permittivity and Born charges with their ground state (20 atoms, 60 k-points, further k-points of its own for the field's response, spin-polarised): 73 s on 16 vCPUs (AMD EPYC).", "phono3py and FourPhonon, phonon Boltzmann transport with three-phonon scattering and randomly sampled four-phonon processes, after a fit of force constants to given forces (10 atoms, 1,215 three-phonon q-points): 5.1 min on 16 vCPUs (AMD EPYC).", "Together these used 16 vCPU-hours."]}}